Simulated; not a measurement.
{"formula": "Li2ReF6", "space_group": "P4_2/mnm", "property": "refractive index and optical absorption", "method": {"name": "r²SCAN by independent particles, moved to HSE06's gap, without excitons, local fields, phonons or spin–orbit coupling", "program": "dft", "known_error": "We have no test on magnets, and in our tests on 54 other crystals with direct gaps over 1.2 eV, it missed the refractive index measured below the gap by 3% on average."}, "notes": ["In a magnet one shift for all transitions is crude, and those within an ion's own shell, which colour many such crystals, are missing. If p, d or f levels of Re form a band edge, spin–orbit coupling mixes them, which can brighten a weak or forbidden transition, though not one that parity forbids, and can shrink the spread between polarisations.", "Spin–orbit coupling, which is left out, may change the gap and this spectrum.", "The onsets share the error of HSE06's gap. In our one test on a magnet of a 4d or 5d metal HSE06's gap was about 2 eV wider than the measured one, and in 44 magnetic insulators of 3d metals it missed by 0.7 eV on average.", "The remaining notes are on the crystal's structure and ground state.", "With spin–orbit coupling a gap in r²SCAN is usually too narrow, so it needn't be nearer the real one than the gap without.", "The magnetic orders were compared without spin–orbit coupling, which is strong on Re, and can change which is lowest.", "r²SCAN can choose the wrong magnetic order, or give one to a crystal that really has none."], "caution": "The crystal's structure or ground state is in some doubt; see the notes after the results.", "structure": {"cell": {"a": 4.661, "c": 9.137}, "sites": [["Li", "4e", 0, 0, 0.3376], ["Re", "2a", 0, 0, 0], ["F", "4f", 0.2979, 0.2979, 0], ["F", "8j", 0.3048, 0.3048, 0.3378]], "relaxed_in": "r²SCAN", "starting_structure": "a calculated one from the Open Quantum Materials Database"}, "values": {"refractive_index_at_long_wavelengths": 1.55, "electronic_permittivity": 2.39, "refractive_index_at_589_nm": 1.56, "refractive_index_at_589_nm_by_polarisation": {"across c": 1.55, "along c": 1.58}, "birefringence_at_long_wavelengths": 0.034, "birefringence_at_589_nm": 0.036, "abbe_number": 69, "onset_of_direct_absorption_at_1_per_μm_eV": 4.31, "onset_above_band_gap_eV": 0.28, "onset_of_direct_absorption_at_10_per_μm_eV": 8.1, "direct_absorption_at_589_nm_per_μm": 0, "efficiency_of_an_ideal_solar_cell_0.5_μm_thick_by_direct_absorption_percent": 0.0}, "ground_state": {"method": "r²SCAN", "program": "dft", "energy_above_hull_meV_per_atom": 0, "magnetic_order": "antiferromagnetic"}, "notes_on_the_results": {"notes": ["Every transition is moved up by 1.50 eV, which makes the least direct gap 4.03 eV, as in HSE06. That is also its band gap.", "The transition across r²SCAN's least direct gap, at Γ, is forbidden or nearly so: its Kane energy 2|p|²/m is under 0.01 eV. No transition at that point up to 3.0 eV higher has a mean Kane energy of 1 eV.", "Some polarisation reaches 1 per μm at 4.23 eV, and at 4.33 eV all of them do, a spread of 0.09 eV. By axis, it is first reached at 4.33 eV across c and 4.23 eV along c. In between, the strongest absorption falls back to 1.4 per μm, at 4.30 eV.", "Up to 11 eV, the mean ε₂, smoothed by 0.1 eV, has a peak of 3.1 at 8.3 eV.", "The remaining notes are on the crystal's structure and ground state.", "Without a U, the gap in r²SCAN of a compound with moments on an open d shell can be several times too narrow."]}, "run_times": {"this_property": ["HSE06 single point with band energies (18 atoms, 75 k-points, bands at 5 k-points, spin-polarised): 28 s on 16 vCPUs (AMD EPYC).", "r²SCAN single point with independent-particle optics (18 atoms, 192 k-points, 48-point k-mesh for the optics, 120 bands, k·p interpolation between the k-points, spin-polarised): 29 s on 16 vCPUs (AMD EPYC).", "r²SCAN single point with independent-particle optics (18 atoms, 192 k-points, 1 k-point for the optics, 37 empty bands, spin-polarised): 21 s on 16 vCPUs (Intel Xeon).", "Together these used 21 vCPU-minutes."]}}